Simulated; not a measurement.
{"formula": "CaScF5", "space_group": "C2/c", "property": "orbital make-up of the electronic states", "method": {"name": "r²SCAN, with Löwdin's projections of the states", "program": "our DFT code", "known_error": "In our tests on 61 crystals, our DFT code and VASP agreed within 0.05 eV on a centre and 1 point on a share nine times in ten, but another choice of orbitals often changes a share by 10 to 60% of itself, and typically moves a centre by 0.1 eV, or by 0.3 for an early metal's d and 0.7 for a metal's p."}, "notes": ["Our DFT code projects the states on free atoms' orbitals, made orthogonal by Löwdin's method, and our own script averages over energy, so counts and shares are approximate.", "A shell's centre is the mean energy of the middle 80% of its filled states, over all its element's atoms, and its marks are the means around their 10% and 90% points. Its count includes its share of the bonds, so a formally empty shell has one too.", "What a shell has below the lowest energy that is counted, as in the 2s bands of N, O and F, is left out, so its count can be short.", "Energies are from the valence-band top, and states are counted down to −12 eV. A shell may have gaps between its marks, so its centre is a mean and needn't be a level. Weight in a distant band can pull a mark far out, and the centre too.", "The shares of the highest filled and the lowest empty state are means over any states that are degenerate with them. Those within 0.3 eV can differ, since a flatter band nearby can outweigh that state.", "The rest of the states lies in shells that aren't named, such as most elements' outer s, or in no orbital, as between the atoms. Most metals' empty p shells aren't projected on, so their neighbours' counts and shares take in part of that weight.", "The empty d shell of Ca is projected on for the shares, and not for the counts.", "The d shells of Ca and Sc are wide enough to take in part of the neighbours' states, so their weight in the filled states can be too high.", "The remaining notes are on the crystal's structure and ground state.", "The gap of a halide in r²SCAN is typically 25 to 35% too narrow, by our tests."], "structure": {"cell": {"a": 9.204, "b": 6.637, "c": 7.815, "beta": 115.09}, "sites": [["Ca", "4e", 0, 0.4581, 0.25], ["Sc", "4a", 0, 0, 0], ["F", "4e", 0, 0.0909, 0.25], ["F", "8f", 0.0122, 0.3008, 0.9672], ["F", "8f", 0.236, 0.0239, 0.6225]], "relaxed_in": "r²SCAN", "starting_structure": "a calculated one from the Alexandria database"}, "values": {"filled_shells": {"Sc 3d": {"electrons_per_atom": 1.0, "centre_eV": -2.12, "lower_mark_eV": -3.2, "upper_mark_eV": -1.0}, "F 2p": {"electrons_per_atom": 5.7, "centre_eV": -1.33, "lower_mark_eV": -2.7, "upper_mark_eV": -0.3}}, "shares_within_0.3_eV_of_the_valence_band_top_percent": {"F 2p": 99}, "shares_within_0.3_eV_of_the_conduction_band_bottom_percent": {"Sc 3d": 90, "F 2p": 7, "Ca 3d": 1, "the rest": 3}, "shares_of_the_highest_filled_state_percent": {"F 2p": 99}, "shares_of_the_lowest_empty_state_percent": {"Sc 3d": 93, "F 2p": 5, "Ca 3d": 1, "the rest": 2}}, "ground_state": {"method": "r²SCAN", "program": "our DFT code", "energy_above_hull_meV_per_atom": 35, "magnetic_order": "none"}, "run_times": {"this_property": ["Our DFT code, r²SCAN single point with density of states, 2 runs (14 atoms, 100 k-points, 968-point k-mesh for the density of states): 22 to 25 s each on 16 vCPUs (AMD EPYC).", "Of these, the runs added for the analysis of the shells (methods run: r²SCAN) used 5.9 vCPU-minutes.", "Of these, the runs added for the analysis of the band edges (methods run: r²SCAN) used 6.7 vCPU-minutes.", "A calculation may also rest on runs that weren't added for it."]}}